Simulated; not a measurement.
{"formula": "Ag3ZnSn", "space_group": "P2_1/m", "property": "Bader charges", "method": {"name": "r²SCAN, with Bader's analysis of the density", "program": "our DFT code", "known_error": "In our tests on over 100 crystals, our DFT code's and VASP's mean charges of an element differed by 0.01 e in the median, and by about 0.3 e at most, in perchlorates, where our DFT code's match a calculation with all the electrons."}, "notes": ["Sites are numbered by element in the order of the structure's list, and are given only where an element's atoms differ by 0.05 e or more.", "A Bader charge is not an oxidation state: in a salt it's usually smaller, and in an alloy it also counts how the atoms share the space.", "Our own script averages the atoms' charges, and gives any maximum of the density on a bond between two like atoms of a non-metal or metalloid to those atoms.", "Electrons between the atoms, as in an electride, count as an atom's unless the density has a maximum there.", "The values leave out spin–orbit coupling.", "The remaining notes are on the crystal's structure and ground state.", "r²SCAN puts grey tin, the reference for Sn, about 0.1 eV per atom too far below white tin, the metal (against the real difference in Mehl et al., arXiv:2010.07168). So a metal's formation energy can be about 0.1 eV too high for each Sn atom, as our fit to measured intermetallics also finds, with a wide scatter. That changes its energy above the hull only where elemental Sn is a competing phase."], "values": {"mean_charges_e": {"Ag": -0.16, "Zn": 0.21, "Sn": 0.26}, "charges_of_unlike_sites_e": {"Ag1": -0.11, "Ag2": -0.22, "Ag3": -0.15}, "mean_basin_volumes_Å3": {"Ag": 18.7, "Zn": 14.4, "Sn": 23.3}}, "structure": {"cell": {"a": 6.751, "b": 4.206, "c": 6.876, "beta": 106.39}, "sites": [["Ag", "2e", 0.0014, 0.25, 0.3532], ["Ag", "2e", 0.326, 0.25, 0.1673], ["Ag", "2e", 0.6647, 0.25, 0.5337], ["Zn", "2e", 0.9555, 0.25, 0.8892], ["Sn", "2e", 0.3504, 0.25, 0.7652]], "relaxed_in": "r²SCAN", "starting_structure": "a calculated one from the Alexandria database"}, "ground_state": {"method": "r²SCAN", "program": "our DFT code", "energy_above_hull_meV_per_atom": 60, "magnetic_order": "none"}, "run_times": {"this_property": ["Our DFT code, r²SCAN single point with Bader charges (10 atoms, 480 k-points): 28 s on 16 vCPUs (Intel Xeon)."]}}